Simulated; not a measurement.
{"formula": "Pd2CuAu6", "space_group": "C2/m", "property": "electric field gradients and quadrupole couplings", "method": {"name": "r²SCAN", "program": "our DFT code", "known_error": "These runs use's own PAW data, which differ from the ground state's."}, "notes": ["The gradients are for atoms at rest. Vzz is the tensor's principal value of largest size. A coupling is the size of eQVzz/h, for the isotope's tabulated quadrupole moment Q (Stone, IAEA, INDC(NDS)-0833, 2021). A site's number counts its element's sites in the structure's order.", "Spin–orbit coupling is left out, which can move the gradients at and beside Au. In our tests it moved some heavy elements' by next to nothing, and Bi's in Bi₂Se₃ by over half."], "caution": "Some of these results are doubtful; see the notes after them.", "values": {"sites": {"Pd": {"Vzz_1e21_V_per_m2": 1.04, "asymmetry": 0.17, "isotope": "105Pd", "quadrupole_coupling_size_MHz": 16.6, "highest_NQR_line_MHz": 4.95}, "Cu": {"Vzz_1e21_V_per_m2": -0.5, "asymmetry": 0.19, "isotope": "63Cu", "quadrupole_coupling_size_MHz": 2.64, "highest_NQR_line_MHz": 1.33}, "Au1": {"Vzz_1e21_V_per_m2": 5.17, "asymmetry": 1.0, "isotope": "197Au", "quadrupole_coupling_size_MHz": 68.3, "highest_NQR_line_MHz": 39.4}, "Au2": {"Vzz_1e21_V_per_m2": -1.8, "asymmetry": 0.39, "Vzz_axis": "at 88° to its shortest bond (to Au)", "isotope": "197Au", "quadrupole_coupling_size_MHz": 23.8, "highest_NQR_line_MHz": 12.2}, "Au3": {"Vzz_1e21_V_per_m2": -7.49, "asymmetry": 0.2, "Vzz_axis": "at 39° to its shortest bond (to Au)", "isotope": "197Au", "quadrupole_coupling_size_MHz": 99.0, "highest_NQR_line_MHz": 49.8}}}, "structure": {"cell": {"a": 7.483, "b": 4.802, "c": 8.358, "beta": 99.3}, "sites": [["Pd", "4i", 0.3324, 0, 0.5586], ["Cu", "2a", 0, 0, 0], ["Au", "4i", -0.0002, 0, 0.3316], ["Au", "4i", 0.3304, 0, 0.2271], ["Au", "4i", 0.333, 0, 0.8956]], "relaxed_in": "r²SCAN", "starting_structure": "a calculated one from the Alexandria database"}, "ground_state": {"method": "r²SCAN", "program": "our DFT code", "energy_above_hull_meV_per_atom": 51, "magnetic_order": "none"}, "notes_on_the_results": {"notes": ["At Au2, a coarser mesh of k-points changes the gradient by 10%.", "By Löwdin's projections in our DFT code, Au1's d orbitals hold 9.75 electrons, and dxy + dx²−y² − (dxz + dyz)/2 − dz² is −0.01, with z along the axis of Vzz; Au2's d orbitals hold 9.75 electrons, and dxy + dx²−y² − (dxz + dyz)/2 − dz² is +0.01, with z along the axis of Vzz; Au3's d orbitals hold 9.77 electrons, and dxy + dx²−y² − (dxz + dyz)/2 − dz² is +0.02, with z along the axis of Vzz. These counts move charge from anions to cations, so they compare only between sites with like neighbours, and to about 0.03 electron. A positive imbalance makes Vzz more positive, but uneven p orbitals, which aren't counted, often outweigh it.", "The gradient at Pd is what is left of large parts that cancel. In our repeats of gradients over 0.3 × 10²¹ V/m² that passed our other checks, our DFT code's and VASP's sizes differed by over a quarter at 3 of 36 sites of Pd.", "The gradient at Au1, Au2 and Au3 is less sure than the known error says. Those of linear gold(I) were 11 to 38% too small, and those of square-planar gold(III) up to 1.9 mm/s off, most of all where the measured one is near zero.", "At Pd and Cu, a coarser mesh of k-points may change the gradient by up to a quarter, or by 0.04 × 10²¹ V/m² where it is small.", "Where the asymmetry is near 1, Vzz's sign and axis say little."]}, "run_times": {"this_property": ["Our DFT code, r²SCAN single point with electric field gradients (9 atoms, 2,592 k-points): 94 s on 16 vCPUs (Intel Xeon).", "Our DFT code, r²SCAN single point with electric field gradients on a coarser k-mesh as a check (9 atoms, 1,296 k-points): 3.4 min on 4 vCPUs (Intel Xeon).", "Our DFT code, r²SCAN single point (9 atoms, 605 k-points): 16 s on 16 vCPUs (AMD EPYC).", "Together these used 43 vCPU-minutes."]}}